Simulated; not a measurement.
{"formula": "Ba4GeP", "space_group": "P4/mmm", "property": "shifts of the vibrations at Γ with pressure", "method": {"name": "harmonic modes at Γ, from force constants by displacements in r²SCAN, in cells with 2% less and more volume, with the shape and atoms relaxed, in the same magnetic order", "program": "The DFT code, with our own scripts for the modes and their slopes", "known_error": "In our only test on a metal, Sb, the slope was nearly twice the measured one, while in 14 insulators without moments, half of 62 measured slopes, all under 10 cm⁻¹ per GPa, were met within 0.4."}, "notes": ["A Grüneisen parameter is −d ln ν/d ln V, and a slope is that times the frequency over the bulk modulus, both at zero pressure and 0 K.", "Under 50 cm⁻¹ neither a Grüneisen parameter nor a slope counts as a value, since a small error in the forces can change them much.", "In our tests, two codes' Grüneisen parameters differed by up to 0.15 for lines above 170 cm⁻¹, and mostly by up to 0.4 for those from 90 to 150, and none under 90 was compared. For a line near 90 cm⁻¹ that pressure softens fast, they were −5.9 and −4.4.", "In our tests on 20 non-magnetic metals in r²SCAN, 1.5 times the k-points along each axis changed the highest line's Grüneisen parameter by 3% or less in 18, and by 10 and 14% in the other two.", "The k-points can move a metal's low modes far: in our tests a denser mesh raised one by half in one metal, and made a large imaginary one real in another."], "caution": "Some of these results are doubtful; see the notes after them.", "structure": {"cell": {"a": 5.556, "c": 7.836}, "sites": [["Ba", "4i", 0, 0.5, 0.2564], ["Ge", "1a", 0, 0, 0], ["P", "1d", 0.5, 0.5, 0.5]], "relaxed_in": "r²SCAN", "starting_structure": "a calculated one from the Alexandria database"}, "values": {"highest_mode_slope_cm-1_per_GPa": 11.3, "highest_mode_gruneisen_parameter": 1.66, "least_gruneisen_parameter_of_modes_from_50_cm-1": -0.8, "modes": [{"frequency_cm-1": 30, "symmetry": "B2u", "allowed_in": "neither Raman nor infrared", "gruneisen_parameter": null, "slope_cm-1_per_GPa": null, "kinetic_energy_and_motion": "Ba 100%"}, {"frequency_cm-1": 47, "symmetry": "Eg", "allowed_in": "Raman", "gruneisen_parameter": null, "slope_cm-1_per_GPa": null, "kinetic_energy_and_motion": "Ba 100%"}, {"frequency_cm-1": 72, "symmetry": "Eu", "allowed_in": "infrared", "gruneisen_parameter": -0.8, "slope_cm-1_per_GPa": -2.0, "kinetic_energy_and_motion": "Ba 77%, Ge 19%"}, {"frequency_cm-1": 79, "symmetry": "Eg", "allowed_in": "Raman", "gruneisen_parameter": 0.6, "slope_cm-1_per_GPa": 1.9, "kinetic_energy_and_motion": "Ba 100%"}, {"frequency_cm-1": 81, "symmetry": "B1g", "allowed_in": "Raman", "gruneisen_parameter": 0.8, "slope_cm-1_per_GPa": 2.3, "kinetic_energy_and_motion": "Ba 100%"}, {"frequency_cm-1": 91, "symmetry": "A1g", "allowed_in": "Raman", "gruneisen_parameter": 0.7, "slope_cm-1_per_GPa": 2.3, "kinetic_energy_and_motion": "Ba 100%"}, {"frequency_cm-1": 112, "symmetry": "Eu", "allowed_in": "infrared", "gruneisen_parameter": 1.9, "slope_cm-1_per_GPa": 7.9, "kinetic_energy_and_motion": "Ge 69%, Ba 30%; stretches Ba–Ge"}, {"frequency_cm-1": 123, "symmetry": "A2u", "allowed_in": "infrared", "gruneisen_parameter": 1.7, "slope_cm-1_per_GPa": 7.6, "kinetic_energy_and_motion": "Ge 85%; stretches Ba–Ge"}, {"frequency_cm-1": 164, "symmetry": "Eu", "allowed_in": "infrared", "gruneisen_parameter": 2.1, "slope_cm-1_per_GPa": 13.0, "kinetic_energy_and_motion": "P 90%; stretches Ba–P"}, {"frequency_cm-1": 184, "symmetry": "A2u", "allowed_in": "infrared", "gruneisen_parameter": 1.66, "slope_cm-1_per_GPa": 11.3, "kinetic_energy_and_motion": "P 94%; stretches Ba–P"}], "bulk_modulus_GPa": 27, "percent_change_of_axes_for_1_percent_of_volume": {"a": 0.33, "c": 0.34}}, "ground_state": {"method": "r²SCAN", "program": "dft", "energy_above_hull_meV_per_atom": 7, "magnetic_order": "ferromagnetic", "kind_of_order_is_decided_in_this_method": false}, "notes_on_the_results": {"notes": ["If it's really a metal, free electrons largely hide the infrared lines.", "A separate calculation of its harmonic spectrum, by frozen waves, found no imaginary mode at its own wavevectors.", "The remaining notes are on the crystal's structure and ground state.", "DFT often gives a metal weak moments that the real one lacks, so this one's may not be real."]}, "run_times": {"this_property": ["r²SCAN relaxation in a fixed cell, 5 runs (6 atoms, 392 k-points, spin-polarised): from 9 s (1 step) to 13 s (2 steps) on 16 vCPUs (AMD EPYC), summing to 59 s.", "r²SCAN finite-difference Γ-point phonons with their ground state, 3 runs (6 atoms, 392 k-points, spin-polarised): 98 s to 3.4 min each on 16 vCPUs (Intel Xeon), summing to 7.4 min.", "Together these used 2.2 vCPU-hours."]}}